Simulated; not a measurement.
{"formula": "V2IrB2", "space_group": "Pnnm", "property": "dilute substitutional solute", "of": {"solute": "Si"}, "method": {"name": "r²SCAN supercell, relaxed in a fixed cell and corrected for its strain", "program": "dft", "known_error": "In pure non-magnetic metals, plain r²SCAN missed 22 measured heats of solution by 0.13 eV on average and up to 0.5, 32 changes of volume by 0.6 Å³ and up to 3.8, with transition metals' the worst, and 18 bindings with a vacancy by 0.07 eV and up to 0.2, and all three heats at saturation were 0.3 to 0.7 eV too high; no compound was checked."}, "notes": ["One atom of Si took the place of one of Ir or B or V in a supercell of 80 atoms that repeats every 9.4 Å, and the atoms were relaxed in the fixed cell. Each of five unlike sites was calculated.", "An element's sites are numbered in the order in which the structure lists them.", "The values leave out spin–orbit coupling."], "values": {"replaces": "Ir", "heat_of_solution_from_its_element_eV": 0.1, "chemical_potential_of_the_replaced_atom_for_that_heat_from_its_element_eV": -0.35, "heat_of_solution_at_saturation_eV": 1.28, "change_of_volume_Å3_per_solute_atom": -2.8}, "structure": {"cell": {"a": 7.134, "b": 9.226, "c": 3.074}, "sites": [["V", "4g", 0.0737, 0.1397, 0], ["V", "4g", 0.3153, 0.8677, 0], ["Ir", "4g", 0.1274, 0.6043, 0], ["B", "4g", 0.3755, 0.2678, 0], ["B", "4g", 0.3854, 0.4604, 0]], "relaxed_in": "r²SCAN", "starting_structure": "a calculated one from the Materials Project"}, "ground_state": {"method": "r²SCAN", "program": "dft", "energy_above_hull_meV_per_atom": 50, "magnetic_order": "none"}, "notes_on_the_results": {"notes": ["Its heat of solution on Ir is 0.10 eV, counted from Si (space group Fd-3m). By these energies the host lies above a mixture of other phases, and so can't grow in equilibrium. The conditions that those would set stand in for its growth, with a chemical potential, counted from the element at 0 K, of −0.35 eV for Ir. The heat would be 0.17 eV on B1, 1.05 eV on B2, 1.37 eV on V2 and 1.82 eV on V1. At saturation the heat on Ir is 1.28 eV, with chemical potentials, counted from the elements at 0 K, of −1.17 eV for Si and −0.35 eV for Ir, in equilibrium with solid VIr₃ from the Materials Project, solid V₃B₄ from our own calculations, solid VB from the Materials Project and solid Ir₃Si₂ (structure by analogy). That heat depends on how stable solid V₃B₄ and solid Ir₃Si₂ really are, for which only a predicted structure was used. The higher the heat at saturation, the less dissolves. The host lies 50 meV per atom above its competing phases of other formulas, and is taken as level with them for the chemical potentials, which is a convention: setting them by the host and some of those phases could move a heat by many times that much.", "With the Si on Ir, relaxing moves the nearest atoms: 3 B by 0.02 Å inwards on average. The Si ends 0.04 Å off the site, and as nearest neighbours has 3 B at 2.17 to 2.22 Å and 1 Ir at 2.55 Å. By the cell's stress and the host's bulk modulus, each atom of Si would shrink the crystal by 2.8 Å³, or 28% of a mean atom's volume. The solute is set against the supercell relaxed without it, which lies 0.05 eV under the undistorted crystal. This state has no moments, and no run started with one on the solute.", "On B1 the Si would change the volume by +8.1 Å³, and has 1 B at 2.05 Å, 2 Ir at 2.27 Å and 5 V at 2.39 to 2.45 Å. On B2 it would change the volume by +8.2 Å³, and has 2 B at 2.00 to 2.03 Å, 1 Ir at 2.29 Å and 6 V at 2.34 to 2.38 Å. On V2 it would change the volume by −0.2 Å³, and has 5 B at 2.25 to 2.74 Å and 4 Ir at 2.55 to 2.58 Å. On V1 it would change the volume by −0.3 Å³, and has 7 B at 2.25 to 2.57 Å and 3 Ir at 2.49 to 2.68 Å.", "No site between the atoms was calculated. Each cell was relaxed again after the Si had been pushed 0.3 Å off its place, so that no symmetry could hold it. That lowered the cell's energy by 0.02 eV for the lone Si on V1, and the results above are for that form. A lower form may still have been missed. Zero-point motion and the entropy of vibrations are left out."]}, "run_times": {"this_property": ["Choice of a supercell: 3 s on 16 vCPUs (AMD EPYC).", "r²SCAN single point, 21 runs: from 18 s (20 atoms, 768 k-points) to 7.4 min (80 atoms, 192 k-points) on 16 vCPUs, summing to 67 min.", "r²SCAN relaxation in a fixed cell, 16 runs (80 atoms, 3×3×3 k-mesh): from 55 s (5 steps) to 4.1 min (11 steps) on 16 vCPUs, summing to 35 min.", "Together these used 27 vCPU-hours.", "Its runs, timed or not, include those on the perfect crystal, but not any shared ones behind its elements' energies and its competing phases."]}}